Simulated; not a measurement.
{"material": "amorphous SiO₂/largely crystalline HfO₂ with an oxide layer of 75% Nb and 25% Ga", "family": "dipole layers between amorphous silica and largely crystalline hafnia", "design": {"dopant": "Ga", "codopant": "Nb", "share": 75}, "added_cations_1e14_per_cm2": {"Ga": 1.81, "Nb": 5.44}, "method": "Learned potentials made this structure. NEP89 quenched the two films, and PET-MAD relaxed them, and then, with every mass set to 25 u, melted the middle of the stack at 5000 K, held it at 3200 K for 4.5 ps, cooled it to 1400 K in 9 ps and then to 100 K, and relaxed it. r²SCAN at 500 eV (PAW, Γ point, dipole correction) then relaxed it for up to 12 steps, towards 0.12 eV/Å. Atoms tagged 0 stayed where the potentials put them, and those tagged 2 moved as one body. The undoped stacks' and crystalline oxides' values were calculated beforehand in the DFT code, with the same PAW files. A threshold shift is the vacuum step of a blank, which is the same stack with a layer of HfO₂, less this stack's.", "check_against_measurements": "This method missed its check: for six elements, differences between mean shifts were 0.32 V off, where 0.25 was allowed and predicting no change gives 0.44. That supports a large change's direction, and not its size. The other quantities are unchecked. No measured shift was compared for Ga. No measured shift was compared for Nb.", "limits": "There is no silicon channel, gate metal or fixed charge, and the layer was put at the interface by hand. The potentials have no explicit long-range electrostatics. PET-MAD's energies favour large dipoles more than r²SCAN's do, so it probably exaggerates differences between layers. The slab's free faces can set its gap. The melt's height is fixed by an assumed volume for each oxide, which the added thickness mostly repeats.", "note": "This is one small glass. Its step scatters from glass to glass by 0.6 to 1.2 V, depending on the layer, so only the mean of many is a prediction. A state's shares are as the DFT code divides it among the atoms, and another division would give other shares.", "zero_of_the_shifts": "The blank only adds HfO₂ to HfO₂, which should shift nothing, yet its vacuum step lies 0.26 ± 0.05 V from that of the stack with no layer, for an unknown cause. So the zero of these shifts is unsure by about that much, and those from the blank were mostly more negative than the measured ones. This layer's mean shift is negative from the blank and positive from the stack with no layer, so the calculation doesn't show which way it moves a threshold.", "threshold_shift_of_all_cells_V": {"mean": -0.053, "standard_error": 0.064, "cells": 125, "mean_from_the_stack_with_no_layer": 0.201}, "r2SCAN": {"vacuum_step_hafnia_less_silica_eV": -1.075, "slab_gap_eV": 2.744, "highest_filled_state_shares": {"O": 0.94, "Si": 0.0, "Hf": 0.05, "Nb": 0.01, "Ga": 0.0}, "lowest_empty_state_shares": {"O": 0.32, "Si": 0.02, "Hf": 0.0, "Nb": 0.65, "Ga": 0.0}, "threshold_shift_V": -0.514, "largest_force_left_eV_per_angstrom": 0.044, "dopants": {"Ga": {"effective_coordination_number": 4.08, "oxygen_bond_angstrom": 1.879, "share_of_its_oxygens_on_Si": 0.22, "share_of_its_oxygens_on_Hf": 0.56}, "Nb": {"effective_coordination_number": 5.01, "oxygen_bond_angstrom": 1.938, "share_of_its_oxygens_on_Si": 0.43, "share_of_its_oxygens_on_Hf": 0.43}}, "Si_O_Si_bridges": 40, "oxygens_on_one_Si": 16, "O_O_bonds": 0}, "structure_from_the_learned_potentials": {"cell_angstrom": [10.5, 10.5, 29.0], "elements": "O Si O O Si O O O O O O O Si Si O O Si Si O O Si O O O O O O Si Si O Si Si O Si Si Si O Si O O O Si Si O O O O O Si Si O O Si Si O O O O O O Si O O O O Si O O O O Si O O O O Hf O O Hf O O O O O O O Hf O O O O O O Hf O O O O Hf O O O Hf Hf O O Hf Hf O O O O O O O O Hf O Hf O Hf Hf O Hf O Hf O Hf O Hf Hf O Hf O O Hf O Hf Hf O O Hf O Hf Nb Ga Nb O O O O Nb Nb Nb O O Nb O O O O O O O O O O O O Ga", "tags": "11101010001001110000010010011111101100010101111100010010000101001011001012222211221111222121212211221211112221111112122212222121211121212221121111111111111111111111111111", "positions_angstrom": [[2.154, 4.788, 9.981], [0.661, 9.098, 10.546], [1.217, 2.869, 11.474], [10.174, 3.996, 5.035], [5.47, 2.725, 11.006], [6.128, 1.006, 5.513], [5.518, 1.472, 9.926], [4.032, 7.667, 8.136], [0.287, 7.834, 7.351], [8.171, 8.088, 7.7], [5.442, 9.766, 12.564], [9.475, 1.37, 5.426], [5.433, 10.312, 6.407], [3.233, 3.753, 9.3], [9.838, 8.676, 9.686], [5.43, 7.306, 11.878], [9.619, 8.668, 8.1], [2.504, 10.096, 6.668], [2.319, 4.42, 5.413], [2.261, 8.677, 5.866], [0.765, 8.012, 5.806], [6.899, 7.122, 9.74], [1.303, 0.606, 6.296], [10.314, 9.224, 5.195], [8.06, 6.054, 11.752], [5.412, 8.695, 6.089], [7.575, 3.194, 5.337], [0.828, 4.288, 10.768], [4.471, 8.669, 11.879], [4.575, 3.847, 10.22], [7.792, 6.93, 15.042], [8.051, 1.908, 11.005], [10.161, 4.119, 9.649], [4.936, 7.294, 6.832], [7.335, 3.978, 15.19], [1.923, 1.494, 10.845], [6.409, 2.52, 7.639], [6.594, 1.3, 8.7], [6.242, 6.45, 7.279], [2.619, 2.21, 9.498], [8.523, 5.543, 8.259], [6.954, 7.218, 11.338], [10.264, 0.127, 6.08], [8.054, 1.328, 9.461], [8.771, 0.284, 14.144], [0.895, 0.212, 10.462], [7.1, 5.542, 14.639], [1.689, 9.386, 15.173], [9.132, 2.937, 5.743], [0.816, 5.0, 5.667], [6.099, 10.469, 7.89], [1.89, 8.167, 10.005], [6.217, 2.586, 6.014], [9.75, 4.507, 8.132], [0.272, 5.438, 11.85], [9.269, 3.171, 7.347], [0.504, 5.069, 7.265], [4.152, 6.164, 5.955], [0.719, 6.55, 5.103], [4.249, 9.046, 10.317], [3.755, 4.588, 6.186], [5.935, 3.175, 15.224], [2.544, 9.824, 8.261], [3.454, 4.271, 7.75], [7.87, 8.426, 12.043], [7.463, 6.754, 8.272], [5.04, 2.409, 12.506], [7.057, 3.192, 11.036], [3.888, 0.28, 6.266], [4.923, 3.544, 5.687], [3.208, 8.639, 9.154], [9.679, 10.195, 7.542], [7.025, 7.721, 19.465], [2.725, 2.474, 21.945], [10.499, 2.466, 22.14], [4.129, 7.715, 22.435], [2.757, 0.717, 23.896], [8.008, 0.717, 23.897], [6.33, 9.21, 16.373], [4.542, 0.614, 20.347], [10.493, 5.962, 22.144], [8.003, 4.216, 23.911], [4.679, 4.201, 20.335], [1.906, 0.89, 17.017], [9.515, 8.352, 20.201], [8.373, 3.129, 14.233], [9.376, 4.212, 22.436], [2.753, 4.214, 23.906], [0.318, 0.711, 23.955], [7.649, 2.344, 18.377], [2.716, 5.96, 21.948], [0.327, 7.618, 17.364], [7.966, 5.96, 21.95], [8.922, 4.03, 18.36], [7.975, 2.476, 21.95], [10.499, 9.46, 22.136], [4.835, 7.982, 16.417], [9.791, 3.847, 20.29], [1.466, 2.465, 23.528], [8.005, 7.713, 23.901], [2.521, 9.218, 18.337], [5.564, 7.72, 23.965], [6.101, 5.985, 20.08], [0.839, 9.328, 20.059], [10.219, 2.188, 18.258], [7.167, 4.394, 19.626], [4.129, 4.216, 22.435], [6.717, 2.468, 23.532], [5.245, 9.465, 22.144], [7.794, 7.406, 16.593], [3.623, 0.945, 14.604], [1.425, 7.412, 19.935], [0.33, 2.587, 15.176], [1.827, 0.608, 20.024], [10.323, 9.832, 18.23], [0.314, 7.714, 23.96], [3.56, 4.305, 18.494], [5.569, 0.716, 23.958], [9.381, 7.711, 22.432], [5.562, 4.216, 23.964], [8.75, 0.738, 18.745], [4.134, 0.718, 22.432], [2.753, 7.713, 23.903], [6.713, 5.965, 23.536], [5.25, 2.469, 22.142], [3.328, 0.773, 18.659], [5.242, 5.968, 22.149], [6.008, 9.47, 20.04], [2.723, 9.464, 21.947], [8.975, 7.986, 18.29], [3.972, 7.688, 18.154], [9.265, 6.939, 14.219], [1.465, 9.461, 23.528], [9.414, 6.045, 18.782], [7.975, 9.464, 21.948], [0.78, 2.485, 20.1], [0.311, 4.212, 23.962], [9.386, 0.712, 22.43], [6.715, 9.465, 23.53], [4.573, 7.806, 20.242], [7.415, 0.711, 11.927], [1.461, 5.96, 23.532], [6.222, 0.204, 14.893], [6.143, 2.537, 19.804], [7.171, 9.945, 13.263], [1.209, 9.38, 16.937], [9.645, 6.872, 12.4], [5.137, 9.735, 18.209], [9.391, 2.192, 11.85], [7.799, 9.732, 17.718], [0.774, 0.727, 13.419], [0.938, 6.073, 18.693], [9.731, 1.823, 13.733], [2.444, 10.344, 13.712], [5.022, 5.875, 18.412], [1.898, 4.731, 19.678], [1.291, 2.744, 16.787], [2.861, 0.796, 11.932], [3.142, 8.708, 12.794], [8.065, 4.264, 16.592], [2.331, 2.602, 18.776], [7.022, 8.298, 14.517], [2.845, 3.678, 16.579], [2.633, 6.215, 17.709], [4.774, 2.433, 18.383], [0.376, 4.405, 17.5], [0.201, 8.404, 11.988], [7.106, 0.637, 20.035], [9.871, 0.787, 20.408], [5.178, 1.87, 14.246]]}, "structure_after_r2SCAN": {"cell_angstrom": [10.5, 10.5, 29.0], "elements": "O Si O O Si O O O O O O O Si Si O O Si Si O O Si O O O O O O Si Si O Si Si O Si Si Si O Si O O O Si Si O O O O O Si Si O O Si Si O O O O O O Si O O O O Si O O O O Si O O O O Hf O O Hf O O O O O O O Hf O O O O O O Hf O O O O Hf O O O Hf Hf O O Hf Hf O O O O O O O O Hf O Hf O Hf Hf O Hf O Hf O Hf O Hf Hf O Hf O O Hf O Hf Hf O O Hf O Hf Nb Ga Nb O O O O Nb Nb Nb O O Nb O O O O O O O O O O O O Ga", "tags": "11101010001001110000010010011111101100010101111100010010000101001011001012222211221111222121212211221211112221111112122212222121211121212221121111111111111111111111111111", "positions_angstrom": [[2.194, 4.818, 9.964], [0.706, 9.118, 10.531], [1.301, 2.897, 11.461], [10.174, 3.996, 5.035], [5.528, 2.764, 10.964], [6.128, 1.006, 5.513], [5.54, 1.48, 9.928], [4.032, 7.667, 8.136], [0.287, 7.834, 7.351], [8.171, 8.088, 7.7], [5.555, 9.806, 12.469], [9.475, 1.37, 5.426], [5.433, 10.312, 6.407], [3.256, 3.771, 9.287], [9.88, 8.669, 9.682], [5.525, 7.318, 11.887], [9.619, 8.668, 8.1], [2.504, 10.096, 6.668], [2.319, 4.42, 5.413], [2.261, 8.677, 5.866], [0.765, 8.012, 5.806], [6.907, 7.12, 9.729], [1.303, 0.606, 6.296], [10.314, 9.224, 5.195], [8.13, 6.05, 11.72], [5.412, 8.695, 6.089], [7.575, 3.194, 5.337], [0.875, 4.306, 10.746], [4.588, 8.686, 11.827], [4.606, 3.865, 10.186], [7.862, 6.915, 14.917], [8.114, 1.944, 10.901], [10.203, 4.124, 9.634], [4.936, 7.294, 6.832], [7.466, 4.01, 14.991], [1.969, 1.515, 10.788], [6.409, 2.52, 7.639], [6.594, 1.3, 8.7], [6.242, 6.45, 7.279], [2.632, 2.237, 9.44], [8.523, 5.543, 8.259], [7.036, 7.215, 11.317], [10.264, 0.127, 6.08], [8.08, 1.325, 9.382], [8.898, 0.3, 14.006], [0.937, 0.231, 10.428], [7.143, 5.561, 14.443], [1.794, 9.4, 14.983], [9.132, 2.937, 5.743], [0.816, 5.0, 5.667], [6.099, 10.469, 7.89], [1.933, 8.177, 10.01], [6.217, 2.586, 6.014], [9.75, 4.507, 8.132], [0.337, 5.464, 11.813], [9.269, 3.171, 7.347], [0.504, 5.069, 7.265], [4.152, 6.164, 5.955], [0.719, 6.55, 5.103], [4.329, 9.043, 10.268], [3.755, 4.588, 6.186], [6.095, 3.182, 15.152], [2.544, 9.824, 8.261], [3.454, 4.271, 7.75], [7.998, 8.434, 11.932], [7.463, 6.754, 8.272], [5.134, 2.492, 12.476], [7.116, 3.224, 10.93], [3.888, 0.28, 6.266], [4.923, 3.544, 5.687], [3.237, 8.651, 9.152], [9.679, 10.195, 7.542], [7.188, 7.79, 19.23], [2.887, 2.548, 21.664], [10.661, 2.54, 21.859], [4.291, 7.789, 22.155], [2.919, 0.791, 23.616], [8.171, 0.792, 23.616], [6.449, 9.235, 16.21], [4.703, 0.694, 20.071], [10.655, 6.036, 21.864], [8.165, 4.29, 23.63], [4.853, 4.255, 20.052], [2.033, 0.947, 16.768], [9.708, 8.379, 19.959], [8.464, 3.144, 14.012], [9.538, 4.287, 22.155], [2.915, 4.288, 23.625], [0.48, 0.785, 23.674], [7.817, 2.429, 18.115], [2.878, 6.034, 21.667], [0.475, 7.677, 17.116], [8.128, 6.034, 21.669], [9.091, 4.102, 18.109], [8.138, 2.55, 21.669], [10.662, 9.534, 21.856], [4.946, 8.015, 16.195], [9.982, 3.928, 20.016], [1.629, 2.539, 23.247], [8.168, 7.787, 23.62], [2.677, 9.3, 18.08], [5.726, 7.794, 23.684], [6.257, 6.052, 19.819], [1.024, 9.39, 19.817], [10.389, 2.252, 17.987], [7.332, 4.476, 19.35], [4.291, 4.291, 22.154], [6.88, 2.542, 23.252], [5.407, 9.539, 21.863], [7.86, 7.392, 16.462], [3.751, 0.96, 14.503], [1.635, 7.487, 19.638], [0.443, 2.66, 14.949], [1.991, 0.681, 19.759], [10.473, 9.891, 18.005], [0.476, 7.788, 23.679], [3.728, 4.376, 18.197], [5.731, 0.791, 23.677], [9.543, 7.785, 22.152], [5.724, 4.29, 23.683], [8.907, 0.812, 18.478], [4.297, 0.792, 22.151], [2.916, 7.787, 23.622], [6.875, 6.04, 23.255], [5.412, 2.543, 21.862], [3.486, 0.845, 18.388], [5.404, 6.042, 21.868], [6.17, 9.543, 19.789], [2.885, 9.538, 21.666], [9.13, 8.04, 18.065], [4.082, 7.727, 17.917], [9.368, 6.917, 14.16], [1.628, 9.535, 23.247], [9.583, 6.105, 18.528], [8.137, 9.538, 21.667], [0.953, 2.547, 19.831], [0.474, 4.286, 23.681], [9.548, 0.787, 22.149], [6.878, 9.539, 23.249], [4.739, 7.876, 19.98], [7.499, 0.757, 11.839], [1.624, 6.034, 23.251], [6.362, 0.239, 14.776], [6.296, 2.608, 19.523], [7.301, 9.97, 13.157], [1.33, 9.44, 16.724], [9.715, 6.906, 12.343], [5.291, 9.799, 17.96], [9.493, 2.214, 11.667], [7.959, 9.783, 17.49], [0.882, 0.743, 13.269], [1.1, 6.135, 18.412], [9.855, 1.847, 13.544], [2.579, 10.379, 13.581], [5.174, 5.946, 18.155], [2.099, 4.82, 19.396], [1.454, 2.806, 16.532], [2.979, 0.821, 11.811], [3.251, 8.731, 12.719], [8.28, 4.372, 16.327], [2.501, 2.674, 18.502], [7.156, 8.308, 14.367], [3.02, 3.712, 16.297], [2.787, 6.257, 17.403], [4.943, 2.484, 18.095], [0.562, 4.474, 17.256], [0.28, 8.451, 11.985], [7.266, 0.711, 19.76], [10.024, 0.862, 20.135], [5.301, 1.895, 14.18]]}, "run_times": ["melt and quench of 2 cells with the learned potential PET-MAD, 64 runs (170 atoms): 2,083 to 6,668 s each on 4 vCPUs (AMD EPYC, Intel Xeon).", "r²SCAN relaxation, 128 runs (170 atoms): 102 to 1,479 s each on 16 vCPUs (AMD EPYC, Intel Xeon).", "HSE06 single point, 4 runs (170 atoms): 487 to 857 s each on 16 vCPUs (AMD EPYC, Intel Xeon)."]}